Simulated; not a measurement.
{"formula": "Ga2Al4O9", "space_group": "P-3c1", "property": "surface energy and band edges", "of": {"face": "(1 0 -1 0)", "termination": "O, with Al2O2 at 0.17 Å beneath it as cut"}, "method": {"name": "r²SCAN on a slab, with HSE06 for the band edges that are marked so", "program": "dft", "known_error": "In our tests on ten faces, ionisation energies were on average 0.4 eV off in HSE06 and 0.8 in r²SCAN, and up to 1.1 and 1.7 too low (MgO), and seven faces' affinities 0.3 and 0.4 eV off on average, and up to 0.9 and 1.2; the surface energy is untested."}, "notes": ["The band edges are the crystal's own, and leave out the face's states in the gap.", "The cut breaks 25.2 Al–O (1.86 to 1.99 Å) bonds per nm², for the two new faces together.", "The slab is bare and stoichiometric. A learned potential (PET-OMat) chose its cut and starting positions, from which r²SCAN relaxed it, with its middle held. A reconstruction may have been missed.", "The remaining notes are on the crystal's structure and ground state.", "The gap in r²SCAN is typically 20 to 30% too narrow, by our tests."], "values": {"surface_energy_J_per_m2": 2.2, "ionisation_energy_eV": 8.05, "electron_affinity_eV": 2.48, "ionisation_energy_hse06_eV": 8.81, "electron_affinity_hse06_eV": 2.19, "gap_at_face_eV": 4.23, "filled_surface_states_above_valence_top_eV": 0.51, "empty_surface_states_below_conduction_bottom_eV": 0.82, "tensile_surface_stress_averaged_over_directions_N_per_m": -0.4, "outer_atoms_move_out_from_slab_middle_A": {"O": 0.15}}, "structure": {"cell": {"a": 4.835, "c": 13.152}, "sites": [["Ga", "4c", 0, 0, 0.1448], ["Al", "4d", "1/3", "2/3", 0.018], ["Al", "4d", "1/3", "2/3", 0.3142], ["O", "6f", 0.3159, 0, 0.25], ["O", "12g", 0.0275, 0.3713, 0.918]], "relaxed_in": "r²SCAN", "starting_structure": "a calculated one from the Alexandria database", "slab": {"atoms": 150, "thickness_A": 20.9, "surface_cell": {"a": 4.83, "b": 13.15, "gamma": 90.0}}}, "ground_state": {"method": "r²SCAN", "program": "dft", "energy_above_hull_meV_per_atom": 14, "magnetic_order": "none"}, "run_times": {"this_property": ["The learned potential PET-OMat, first guess at the structure, which DFT may not use (30 atoms): 12 s on 4 vCPUs (AMD EPYC).", "The learned potential PET-OMat, screening and relaxations of candidate slabs, 4 runs: from 75 s (at most 128 atoms, 1 face) to 7.8 min (at most 200 atoms, 4 faces) on 16 vCPUs, summing to 17 min.", "r²SCAN single point, 4 runs: from 5 s (30 atoms, 50 k-points) to 59 s (60 atoms, 25 k-points, cell with vacuum) on 4 vCPUs, summing to 1.9 min.", "r²SCAN relaxation in a fixed cell, 2 runs (16 k-points, cell with vacuum): 22 s (30 atoms, 5 steps) and 60 s (60 atoms, 7 steps) on 4 vCPUs.", "r²SCAN single point with band energies, 3 runs (cell with vacuum): from 25 s (60 atoms, 25 k-points, bands at 14 k-points) to 2.5 min (150 atoms, 10 k-points, bands at 22 k-points) on 16 vCPUs (AMD EPYC), summing to 4.4 min.", "HSE06 single point with band energies (30 atoms, 36 k-points, bands at 1 k-point): 22 s on 16 vCPUs (AMD EPYC).", "r²SCAN single point with band energies (30 atoms, 36 k-points, bands at 1 k-point): 5 s on 4 vCPUs (AMD EPYC 9R45).", "r²SCAN single point, 3 runs (30 atoms): from 13 s (9 k-points, cell with vacuum) to 21 s (60 k-points) on 4 vCPUs, summing to 48 s.", "r²SCAN single point, 6 runs (cell with vacuum): from 13 s (90 atoms, 3 k-points) to 58 s (150 atoms, 10 k-points) on 16 vCPUs (AMD EPYC), summing to 3.0 min.", "HSE06 single point, 3 runs (cell with vacuum): from 24 s (30 atoms, 9 k-points) to 83 s (90 atoms, 3 k-points) on 16 vCPUs (AMD EPYC), summing to 2.8 min.", "r²SCAN relaxation in a fixed cell, 4 runs (8 k-points, cell with vacuum): from 36 s (90 atoms, 6 steps) to 1.7 min (150 atoms, 7 steps) on 16 vCPUs (AMD EPYC), summing to 4.0 min.", "Together these used 8.7 vCPU-hours.", "These runs were for 3 cuts of its faces together."]}}